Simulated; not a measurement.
{"formula": "CaCu2F6", "space_group": "I4/mmm", "property": "relaxed structure and formation energy", "method": {"name": "r²SCAN", "program": "dft", "known_error": "On oxides and halides in our tests, it missed measured formation enthalpies by 0.07 eV per atom and volumes by 1% on average. Its competing phases and elements may have used any of our builds. Put on one zero, their energies agreed within 0.13 meV per atom in nine of ten, but about one magnetic run in fifty ended in another state."}, "notes": ["A learned potential took the relaxation's first steps, and DFT finished it. No distortion of lower symmetry was looked for, except any that an order of spins or orbitals brings, so the crystal may be unstable against one.", "The hull is built from a list of measured and predicted phases of these elements, in the same method. Most of those were relaxed by a learned potential and then loosely by DFT, which in a few left the potential's cell as it was.", "In our tests the cohesive energies of 22 transition metals missed by 0.4 eV per atom on average, and a compound carries its elements' errors in proportion.", "A label such as F1 counts that element's sites, in the structure's order.", "The formation energy is relative to fcc Ca, fcc Cu and F₂ molecules.", "Its gap is called direct or indirect in the zone of the magnetic cell, which is twice as large as the crystal's primitive cell and folds its bands.", "r²SCAN can choose the wrong magnetic order, or give one to a crystal that really has none."], "caution": "Some of these results are doubtful; see the notes after them.", "structure": {"cell": {"a": 4.224, "c": 12.335}, "sites": [["Ca", "2a", 0, 0, 0], ["Cu", "4d", 0, 0.5, 0.25], ["F", "4e", 0, 0, 0.2411], ["F", "8g", 0, 0.5, 0.101]], "relaxed_in": "r²SCAN", "before_relaxation": {"source": "a calculated one from the Alexandria database", "space_group": "I4/mmm", "cell": {"a": 4.268, "c": 12.551}, "sites": [["Ca", "2a", 0, 0, 0], ["Cu", "4d", 0, 0.5, 0.25], ["F", "4e", 0, 0, 0.2428], ["F", "8g", 0, 0.5, 0.1004]]}}, "values": {"formation_energy_eV_per_atom": -2.568, "energy_above_hull_meV_per_atom": 82, "cohesive_energy_eV_per_atom": 4.25, "band_gap_eV": 1.01, "gap_is_direct": true, "least_direct_gap_eV": 1.01, "density_g_per_cm3": 4.24, "volume_Å3_per_atom": 12.23, "magnetic_order": "antiferromagnetic", "kind_of_order_is_decided_in_this_method": true, "net_moment_μB_per_formula_unit": 0.0, "dimensions_of_bonding": 3, "is_polar": false, "nearest_neighbours_Å": {"Cu–F": 1.84, "Ca–F": 2.45}, "neighbours": {"Ca": "10 F (8 at 2.45 and 2 at 2.97 Å)", "Cu": "6 F (2 at 1.84 and 4 at 2.12 Å, the nearest two 180° apart) [CuF₆ octahedron, uneven bonds]", "F1": "4 Cu at 2.12 Å and 1 Ca at 2.97 Å", "F2": "1 Cu at 1.84 Å and 2 Ca at 2.45 Å"}, "shortest_distances_of_other_pairs_Å": {"Cu–Cu": 2.99, "Ca–Cu": 3.74}, "lowest_mixture_of_other_formulas": [{"formula": "CaCuF4", "space_group": "I4/mcm", "share_of_atoms": 0.667, "formation_energy_eV_per_atom": -3.06, "structure_is_from": "the Materials Project"}, {"formula": "CuF2", "space_group": "P2_1/c", "share_of_atoms": 0.333, "formation_energy_eV_per_atom": -1.833, "structure_is_from": "the Materials Project"}], "energy_above_that_mixture_meV_per_atom": 82}, "notes_on_the_results": {"notes": ["Through its 10 F, Ca shares edges with 4 Ca and 8 Cu. Through its 6 F, Cu shares edges with 4 Ca and 4 Cu, and corners with 4 Cu (Cu–F–Cu 174°).", "Another structure of this formula, one from Alexandria in space group C2/m, lies 33 meV per atom below the crystal. That structure has a formation energy of −2.601 eV per atom and 13.4 Å³ per atom, and is listed with 9 atoms in its primitive cell. On its own mesh of k-points, that structure's gap is 1.5 eV in r²SCAN (a full calculation may find another magnetic order, and a gap that differs by about 1 eV).", "Without a U, the gap in r²SCAN of a compound with moments on an open d shell can be several times too narrow."]}, "run_times": {"relaxation_and_ground_state": ["The learned potential PET-MAD, first guess at the structure, which DFT may not use (9 atoms): 15 s on 4 vCPUs (AMD EPYC).", "r²SCAN single point, 9 runs: from 6 s (9 atoms, 243 k-points, light settings) to 22 s (9 atoms, 800 k-points, spin-polarised) on 4 vCPUs (AMD EPYC), summing to 1.8 min.", "r²SCAN single point, 6 runs (18 atoms, spin-polarised): from 7 s to 26 s (both of those: 128 k-points, light settings) on 16 vCPUs (AMD EPYC), summing to 86 s.", "r²SCAN relaxation, 2 runs (400 k-points, spin-polarised, 4 steps): 8 s (9 atoms) and 22 s (18 atoms) on 16 vCPUs (AMD EPYC).", "r²SCAN single point with band energies, 2 runs (18 atoms, 400 k-points, spin-polarised): 17 s (bands at 4 k-points) and 24 s (bands at 76 k-points) on 16 vCPUs (AMD EPYC).", "Together these used 50 vCPU-minutes."]}}